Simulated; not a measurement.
{"material": "amorphous SiO₂/largely crystalline HfO₂ with an oxide layer of 75% Ce and 25% Nb", "family": "dipole layers between amorphous silica and largely crystalline hafnia", "design": {"dopant": "Nb", "codopant": "Ce", "share": 75}, "added_cations_1e14_per_cm2": {"Ce": 5.44, "Nb": 1.81}, "method": "Learned potentials made this structure. NEP89 quenched the two films, and PET-MAD relaxed them, and then, with every mass set to 25 u, melted the middle of the stack at 5000 K, held it at 3200 K for 4.5 ps, cooled it to 1400 K in 9 ps and then to 100 K, and relaxed it. r²SCAN at 500 eV (PAW, Γ point, dipole correction) then relaxed it for up to 12 steps, towards 0.12 eV/Å. Atoms tagged 0 stayed where the potentials put them, and those tagged 2 moved as one body. The undoped stacks' and crystalline oxides' values were calculated beforehand in the DFT code, with the same PAW files. A threshold shift is the vacuum step of a blank, which is the same stack with a layer of HfO₂, less this stack's.", "check_against_measurements": "This method missed its check: for six elements, differences between mean shifts were 0.32 V off, where 0.25 was allowed and predicting no change gives 0.44. That supports a large change's direction, and not its size. The other quantities are unchecked. No measured shift was compared for Ce. No measured shift was compared for Nb.", "limits": "There is no silicon channel, gate metal or fixed charge, and the layer was put at the interface by hand. The potentials have no explicit long-range electrostatics. PET-MAD's energies favour large dipoles more than r²SCAN's do, so it probably exaggerates differences between layers. The slab's free faces can set its gap. The melt's height is fixed by an assumed volume for each oxide, which the added thickness mostly repeats.", "note": "This is one small glass. Its step scatters from glass to glass by 0.6 to 1.2 V, depending on the layer, so only the mean of many is a prediction. A state's shares are as the DFT code divides it among the atoms, and another division would give other shares.", "zero_of_the_shifts": "The blank only adds HfO₂ to HfO₂, which should shift nothing, yet its vacuum step lies 0.26 ± 0.05 V from that of the stack with no layer, for an unknown cause. So the zero of these shifts is unsure by about that much, and those from the blank were mostly more negative than the measured ones.", "threshold_shift_of_all_cells_V": {"mean": -0.548, "standard_error": 0.058, "cells": 121, "mean_from_the_stack_with_no_layer": -0.285}, "r2SCAN": {"vacuum_step_hafnia_less_silica_eV": -1.311, "slab_gap_eV": 1.375, "highest_filled_state_shares": {"O": 0.86, "Si": 0.0, "Hf": 0.02, "Nb": 0.0, "Ce": 0.1}, "lowest_empty_state_shares": {"O": 0.04, "Si": 0.0, "Hf": 0.0, "Nb": 0.0, "Ce": 0.96}, "threshold_shift_V": -0.692, "largest_force_left_eV_per_angstrom": 0.097, "dopants": {"Ce": {"effective_coordination_number": 5.24, "oxygen_bond_angstrom": 2.242, "share_of_its_oxygens_on_Si": 0.42, "share_of_its_oxygens_on_Hf": 0.46}, "Nb": {"effective_coordination_number": 5.17, "oxygen_bond_angstrom": 1.956, "share_of_its_oxygens_on_Si": 0.09, "share_of_its_oxygens_on_Hf": 0.73}}, "Si_O_Si_bridges": 42, "oxygens_on_one_Si": 12, "O_O_bonds": 0}, "structure_from_the_learned_potentials": {"cell_angstrom": [10.5, 10.5, 30.0], "elements": "O O Si O Si Si Si O O O O Si O O O O O O O Si O Si O Si O Si Si O O Si O Si O O O O O Si O O Si O Si Si O O Si O O O O Si Si O O O Si O Si O O O O O O O O Si O Si Si O Hf O O Hf O Hf O O Hf O Hf O O O O O Hf Hf O O Hf O O O O Hf O O Hf O O O O O O O Hf Hf O O O O Hf O Hf O Hf Hf O O Hf Hf Hf O O Hf O O Hf O Hf O O O O Hf O Hf O O O O Nb O O Nb O Ce O O Ce O O O O Ce O O Ce O O O O Ce Ce O O", "tags": "0111000110110110100101010110110110111100010001011111101100011000100111012211111112222121122112112121121111221221212222211222112122222111221121211111111111111111111111111", "positions_angstrom": [[1.367, 3.552, 9.098], [1.112, 4.601, 11.698], [6.715, 5.048, 9.673], [4.463, 2.295, 14.234], [2.68, 0.043, 7.302], [1.785, 3.06, 7.601], [7.221, 2.867, 5.986], [5.336, 8.83, 13.632], [9.306, 8.83, 11.047], [1.906, 1.447, 7.534], [6.86, 8.796, 11.549], [2.859, 7.692, 11.992], [5.672, 4.278, 8.69], [0.633, 6.124, 13.995], [3.624, 6.294, 12.208], [3.459, 10.0, 8.648], [3.413, 1.332, 11.992], [0.466, 3.497, 6.676], [2.461, 7.602, 8.628], [1.818, 1.09, 12.161], [6.526, 1.433, 5.585], [9.113, 7.091, 17.659], [8.234, 2.994, 7.338], [7.912, 9.563, 10.568], [9.153, 5.465, 6.608], [4.99, 5.389, 12.079], [7.422, 1.211, 12.312], [6.089, 9.77, 6.819], [8.044, 0.609, 10.962], [6.884, 8.924, 13.19], [8.081, 5.749, 8.927], [0.427, 8.988, 10.982], [1.086, 2.03, 11.111], [5.876, 3.805, 6.199], [1.234, 10.136, 11.77], [1.265, 7.667, 11.525], [5.744, 5.913, 10.688], [0.749, 3.476, 10.561], [10.291, 7.312, 7.922], [7.688, 7.738, 7.397], [4.943, 3.433, 7.51], [8.456, 2.45, 12.531], [8.811, 6.591, 7.729], [9.366, 3.856, 6.456], [3.839, 0.305, 6.155], [3.677, 8.461, 10.802], [5.399, 0.698, 6.551], [4.432, 3.848, 11.991], [8.793, 10.495, 16.57], [5.954, 5.516, 13.388], [2.823, 8.415, 13.504], [0.191, 4.902, 13.027], [8.599, 3.745, 11.56], [5.242, 8.067, 8.609], [7.242, 3.969, 10.759], [1.448, 1.403, 13.688], [3.756, 8.474, 9.18], [8.5, 3.417, 5.067], [6.584, 8.789, 7.986], [5.935, 1.728, 12.12], [9.116, 4.986, 12.504], [1.533, 9.385, 7.006], [3.312, 3.668, 7.299], [7.314, 9.8, 9.035], [7.405, 0.0, 13.44], [0.505, 9.265, 9.399], [5.182, 1.82, 7.742], [4.055, 8.79, 14.582], [9.658, 3.544, 10.369], [4.531, 2.346, 12.615], [1.046, 8.33, 8.185], [9.483, 7.369, 16.113], [8.31, 9.645, 23.399], [4.812, 0.58, 24.926], [4.672, 7.134, 20.954], [10.038, 8.342, 20.666], [10.382, 6.474, 20.58], [5.431, 5.723, 19.779], [9.317, 8.309, 18.711], [6.087, 0.422, 17.17], [9.657, 2.361, 20.869], [10.057, 5.513, 23.117], [1.305, 4.394, 23.403], [3.06, 0.257, 23.114], [3.058, 5.504, 23.108], [9.871, 3.506, 19.265], [10.06, 0.262, 23.106], [2.582, 3.755, 15.778], [3.916, 4.368, 17.228], [6.56, 6.98, 24.499], [1.308, 0.579, 24.927], [6.698, 4.158, 19.295], [4.656, 0.454, 18.552], [1.305, 3.021, 24.877], [6.451, 9.922, 19.3], [2.308, 7.091, 19.474], [4.805, 3.022, 24.881], [8.356, 4.283, 18.061], [3.057, 2.978, 22.921], [4.707, 9.65, 21.3], [6.512, 2.853, 20.833], [8.307, 5.833, 24.933], [1.652, 8.198, 16.828], [4.754, 1.794, 20.086], [1.623, 4.48, 21.194], [8.338, 9.254, 21.298], [10.058, 8.236, 22.92], [6.559, 8.234, 22.916], [6.468, 8.556, 20.792], [10.059, 6.983, 24.505], [4.809, 5.831, 24.922], [3.875, 4.388, 19.249], [10.06, 2.986, 22.919], [8.297, 3.827, 21.377], [3.06, 6.978, 24.496], [3.059, 8.23, 22.912], [10.06, 1.729, 24.501], [6.561, 0.261, 23.109], [6.56, 1.727, 24.504], [3.04, 3.132, 20.622], [8.798, 4.486, 16.073], [8.31, 0.579, 24.927], [1.309, 9.644, 23.398], [3.059, 1.727, 24.505], [1.135, 5.43, 19.445], [4.907, 4.187, 21.349], [8.308, 8.274, 24.872], [3.164, 8.441, 20.768], [4.808, 8.272, 24.87], [8.311, 3.021, 24.875], [4.808, 4.39, 23.402], [6.56, 5.509, 23.111], [8.309, 4.396, 23.404], [1.855, 3.465, 18.697], [3.794, 9.03, 18.758], [4.33, 2.29, 17.273], [1.311, 8.273, 24.871], [4.81, 9.644, 23.398], [1.292, 1.885, 20.572], [8.002, 0.445, 18.312], [1.311, 5.832, 24.928], [4.731, 6.3, 17.968], [6.554, 2.982, 22.924], [7.864, 2.238, 14.892], [0.981, 1.75, 18.519], [7.785, 2.361, 17.735], [0.447, 2.336, 16.735], [3.175, 7.551, 17.546], [1.288, 9.242, 21.177], [2.596, 1.449, 15.568], [2.494, 0.749, 18.161], [10.077, 5.75, 18.054], [0.6, 4.637, 15.956], [3.803, 10.213, 15.273], [7.676, 6.293, 17.559], [7.636, 7.779, 14.034], [4.141, 7.704, 15.794], [9.686, 1.035, 14.984], [0.198, 3.662, 14.093], [5.735, 4.435, 16.211], [0.509, 8.401, 14.882], [0.961, 10.433, 15.749], [9.897, 9.657, 13.851], [7.891, 1.452, 20.44], [9.941, 0.775, 19.16], [6.172, 2.196, 15.885], [7.203, 5.93, 15.108], [7.063, 6.873, 20.075], [2.268, 5.728, 17.363]]}, "structure_after_r2SCAN": {"cell_angstrom": [10.5, 10.5, 30.0], "elements": "O O Si O Si Si Si O O O O Si O O O O O O O Si O Si O Si O Si Si O O Si O Si O O O O O Si O O Si O Si Si O O Si O O O O Si Si O O O Si O Si O O O O O O O O Si O Si Si O Hf O O Hf O Hf O O Hf O Hf O O O O O Hf Hf O O Hf O O O O Hf O O Hf O O O O O O O Hf Hf O O O O Hf O Hf O Hf Hf O O Hf Hf Hf O O Hf O O Hf O Hf O O O O Hf O Hf O O O O Nb O O Nb O Ce O O Ce O O O O Ce O O Ce O O O O Ce Ce O O", "tags": "0111000110110110100101010110110110111100010001011111101100011000100111012211111112222121122112112121121111221221212222211222112122222111221121211111111111111111111111111", "positions_angstrom": [[1.367, 3.552, 9.098], [1.079, 4.561, 11.696], [6.671, 5.124, 9.646], [4.283, 2.46, 14.071], [2.68, 0.043, 7.302], [1.785, 3.06, 7.601], [7.221, 2.867, 5.986], [5.187, 9.242, 13.562], [9.279, 8.957, 11.065], [1.906, 1.447, 7.534], [6.825, 8.961, 11.595], [2.801, 7.791, 11.988], [5.672, 4.278, 8.69], [0.571, 6.251, 13.918], [3.55, 6.391, 12.198], [3.459, 10.0, 8.648], [3.288, 1.541, 11.77], [0.466, 3.497, 6.676], [2.461, 7.602, 8.628], [1.726, 1.198, 12.049], [6.526, 1.433, 5.585], [9.045, 7.44, 17.529], [8.234, 2.994, 7.338], [7.879, 9.669, 10.579], [9.153, 5.465, 6.608], [4.928, 5.532, 11.988], [7.335, 1.4, 12.213], [6.089, 9.77, 6.819], [7.97, 0.733, 10.903], [6.755, 9.214, 13.213], [8.081, 5.749, 8.927], [0.398, 9.054, 10.977], [0.807, 2.0, 11.022], [5.876, 3.805, 6.199], [1.253, 10.173, 11.771], [1.209, 7.725, 11.53], [5.675, 6.042, 10.589], [0.656, 3.502, 10.514], [10.291, 7.312, 7.922], [7.688, 7.738, 7.397], [4.943, 3.433, 7.51], [8.446, 2.577, 12.436], [8.811, 6.591, 7.729], [9.366, 3.856, 6.456], [3.839, 0.305, 6.155], [3.644, 8.527, 10.798], [5.399, 0.698, 6.551], [4.374, 4.005, 11.856], [8.53, 10.957, 16.413], [5.9, 5.703, 13.28], [2.756, 8.536, 13.479], [0.145, 4.998, 12.982], [8.568, 3.898, 11.49], [5.242, 8.067, 8.609], [7.163, 4.094, 10.787], [1.394, 1.597, 13.56], [3.756, 8.474, 9.18], [8.5, 3.417, 5.067], [6.584, 8.789, 7.986], [5.844, 1.894, 11.989], [9.102, 5.137, 12.405], [1.533, 9.385, 7.006], [3.312, 3.668, 7.299], [7.314, 9.8, 9.035], [7.284, 0.286, 13.424], [0.505, 9.265, 9.399], [5.182, 1.82, 7.742], [3.94, 9.061, 14.544], [9.588, 3.713, 10.261], [4.42, 2.5, 12.456], [1.046, 8.33, 8.185], [9.601, 7.635, 16.023], [8.101, 10.062, 23.287], [4.603, 0.997, 24.814], [4.48, 7.557, 20.885], [9.857, 8.764, 20.548], [10.293, 6.92, 20.472], [5.227, 6.122, 19.736], [9.199, 8.678, 18.563], [5.863, 0.762, 17.072], [9.449, 2.745, 20.78], [9.848, 5.93, 23.006], [1.096, 4.81, 23.291], [2.851, 0.674, 23.003], [2.849, 5.921, 22.996], [9.66, 3.804, 19.13], [9.851, 0.679, 22.995], [2.449, 4.101, 15.707], [3.724, 4.695, 17.185], [6.35, 7.397, 24.388], [1.098, 0.996, 24.816], [6.464, 4.553, 19.173], [4.459, 0.847, 18.48], [1.096, 3.438, 24.765], [6.262, 10.348, 19.224], [2.179, 7.512, 19.332], [4.595, 3.439, 24.769], [8.166, 4.635, 18.0], [2.848, 3.395, 22.809], [4.494, 10.084, 21.174], [6.309, 3.252, 20.733], [8.097, 6.249, 24.822], [1.715, 8.59, 16.536], [4.532, 2.226, 19.999], [1.416, 4.869, 21.103], [8.138, 9.648, 21.178], [9.849, 8.652, 22.808], [6.349, 8.651, 22.805], [6.268, 8.961, 20.685], [9.85, 7.4, 24.394], [4.6, 6.248, 24.81], [3.564, 4.874, 19.22], [9.851, 3.403, 22.808], [8.092, 4.242, 21.249], [2.85, 7.394, 24.384], [2.85, 8.647, 22.8], [9.851, 2.146, 24.389], [6.351, 0.678, 22.998], [6.35, 2.144, 24.393], [2.819, 3.497, 20.541], [8.636, 4.828, 16.016], [8.101, 0.996, 24.815], [1.1, 10.061, 23.287], [2.85, 2.144, 24.393], [1.04, 5.842, 19.359], [4.724, 4.603, 21.244], [8.099, 8.691, 24.761], [2.97, 8.858, 20.665], [4.599, 8.689, 24.758], [8.102, 3.438, 24.763], [4.599, 4.806, 23.29], [6.35, 5.926, 22.999], [8.1, 4.813, 23.293], [1.653, 3.827, 18.588], [3.65, 9.414, 18.638], [4.139, 2.649, 17.214], [1.102, 8.69, 24.76], [4.601, 10.06, 23.287], [1.066, 2.281, 20.471], [7.797, 0.832, 18.199], [1.102, 6.248, 24.817], [4.599, 6.631, 17.877], [6.345, 3.399, 22.812], [7.608, 2.707, 14.719], [0.752, 2.112, 18.411], [7.554, 2.743, 17.625], [0.256, 2.732, 16.647], [3.11, 7.911, 17.45], [1.098, 9.666, 21.064], [2.406, 1.787, 15.47], [2.286, 1.126, 18.071], [9.926, 6.076, 18.016], [0.459, 5.053, 15.893], [3.518, 10.456, 15.215], [7.574, 6.706, 17.393], [7.442, 8.098, 14.141], [4.195, 7.983, 15.732], [9.477, 1.516, 14.851], [0.062, 3.809, 14.103], [5.549, 4.765, 16.139], [0.423, 8.872, 14.73], [0.72, 10.848, 15.704], [9.752, 10.092, 13.739], [7.679, 1.86, 20.335], [9.729, 1.112, 19.067], [5.964, 2.495, 15.757], [6.992, 6.183, 15.098], [6.852, 7.29, 19.92], [2.115, 6.12, 17.254]]}, "run_times": ["melt and quench of 2 cells with the learned potential PET-MAD, 64 runs (169 atoms): 2,095 to 5,695 s each on 4 vCPUs (AMD EPYC, Intel Xeon).", "r²SCAN relaxation, 127 runs (169 atoms): 546 to 6,864 s each on 16 vCPUs (AMD EPYC, Intel Xeon).", "HSE06 single point, 4 runs (169 atoms): 672 to 1,962 s each on 16 vCPUs (AMD EPYC, Intel Xeon).", "r²SCAN relaxation, with no result as it passed its time limit: 21,604 s on 16 vCPUs (Intel Xeon)."]}